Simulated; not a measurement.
{"title": "an adsorbed WO taking O from the terrace, and leaving as WO₂, on W(110) with 9 O on the cell's terrace", "sort": "a metal adatom's uptake of a ligand, and its desorption", "process": "chemical etching, by neutral molecules or atoms in a vacuum, with no ions, light or solvent", "equation": "*WO + *O → WO₂(g)", "notation": "A star marks an atom or group that is bound to the metal, and (g) one molecule in the gas. The adatom is written with every ligand that touches it, whether or not that also touches the terrace.", "surface": "W(110), with one W adatom as *WO, and 9 further O on the terrace in each cell (8.0 per nm²). A learned potential relaxed 240 arrangements, and DFT 3 of the lowest that have just those ligands on the adatom, a further O near it and a whole terrace. The lowest that kept those ligands and the terrace in DFT began the search for paths. But the energies count from a form that r²SCAN+rVV10 puts about 0.22 eV lower. It came from a later check, which compared the minima that DFT had already met with any new ones that a learned potential proposed and DFT relaxed, with the further O at any distance. Another may be lower still.", "series": [{"series": "A metal's adatom takes a ligand from the terrace and desorbs (the element that it takes: O; the atoms of that element that it already has: 1; its other ligands, which are O atoms: 0; the atoms of that element on the cell's terrace: 9)", "what_changes": "the metal and its face", "here": "W on W(110)"}, {"series": "A metal's adatom takes a ligand from the terrace and desorbs (the metal and its face: W on W(110); the element that it takes: O; its other ligands, which are O atoms: 0; the atoms of that element on the cell's terrace: 9)", "what_changes": "the atoms of that element that it already has", "here": 1}, {"series": "A metal's adatom takes a ligand from the terrace and desorbs (the metal and its face: W on W(110); the element that it takes: O; the atoms of that element that it already has: 1; its other ligands, which are O atoms: 0)", "what_changes": "the atoms of that element on the cell's terrace", "here": 9}], "method": {"slab": "The slab was cut from the bulk crystal, with 4 atomic layers. The lowest 2 are held at the bulk's places. For this record DFT relaxed all but the 32 held atoms of the slab's 75 (W₆₅O₁₀), in a periodic cell of 10.95 by 10.95 Å at 109° (1.13 nm²) that is 22.5 Å high.", "dft": "Plane-wave PAW DFT, with a cutoff of 540 eV (around which the plane waves fade out), a 3×3 mesh of k-points centred on Γ, Gaussian smearing of 0.2 eV and a dipole correction. Each gas is one molecule in a box, at the same cutoff. Structures were converged on r²SCAN+rVV10's own forces, to 0.03 eV/Å unless a doubt says otherwise, by our optimiser, in which a learned potential only chooses the next point. Each energy is then a single point with a search for lower electronic states, magnetic ones included. The values in rev-vdW-DF2 and RPBE are such single points on r²SCAN+rVV10's structures, and not those methods' own minima or saddles. RPBE has no dispersion term, so can put a state that dispersion binds, as it does a large adsorbed molecule, far too high.", "search": "Paths were searched with the potential PET-MAD (PET-MAD-S 1.6, learned from r²SCAN without spin), with D3(BJ) added. From 8 choices of reacting atoms it relaxed 389 poses with the bonds half made, tried to climb from 24 of them to saddles, and drove the bonds from 40 other starts, and found 52 paths, repeats included. The choices were of these sorts: with O pulled along the terrace; with O pulled off the terrace. 6 of the lowest paths were then tried in DFT. Each saddle has a negative curvature in DFT, and was followed down on both sides. A lower path, or another reaction altogether, may exist. Beside those counts, a second search from 61 new starts, with another learned potential, offered DFT two further paths. The path from those searches leaves out a move of over 1 Å on the terrace. So a learned potential tried 112 hops, turns and uptakes, in search of a whole route, with any minima that the terrace's symmetry or an exchange of like atoms relates taken as one. DFT sized 3 routes, by a few steps of relaxation at new minima, and across the proposed modes of new saddles. The record gives the best that DFT then followed, with each saddle converged and followed down on both sides. ", "zero_point_terms": "They are harmonic, from the vibrations of 8 atoms at and around the reacting bonds, with all the others held.", "warnings": "The optimiser's points go through the program's interface for dynamics, which can warn of a trajectory's energy whenever the search jumps to an unrelated structure. A real change of electronic state at a given structure shows against its single point, and is then listed as a doubt."}, "known_errors": ["This sort of step hasn't been checked against measurements. In a related check of 14 measured bonds of H, O, Cl and I atoms to metals, r²SCAN+rVV10 overbound by a mean 12% (28% in the four with a halogen), where RPBE erred by 5%.", "In 25 such steps whose site and path were searched again, from other seeds and harder, the barrier moved by a mean 0.09 eV (16%). It fell by 0.1 to 0.2 eV in four, and rose by 0.1 to 0.5 eV in six. ", "Energies are electronic ones, extrapolated to no smearing, with no zero-point, thermal or entropy terms and no spin–orbit coupling. They hold for this slab and coverage, and the slab's size wasn't varied for this case.", "The adatom stands for one that a step edge, an ion or earlier etching has supplied, and the cost of making it isn't included. Real metals often etch through a thicker reacted layer, or as dimers and trimers, which weren't calculated."], "doubts": ["Some of these results are doubtful; see the notes after them."], "reacting_bonds": {"mechanism_searched": "The adatom binds one more O, which may also stay bound to the terrace. The path ends at the adsorbed WO₂, if that has a minimum, and the desorption is then given only as an energy.", "bonds_to_form": ["W65–O67"], "bonds_free_to_break_or_stay": ["W50–O67", "W51–O67", "W55–O67"]}, "outcome": "Two saddles were found on the path. The step's largest rise is from the surface before the step to the products apart. At the path's end the new ligand is on 3 terrace atoms.", "values": [{"quantity": "barrier", "definition": "The energy of saddle 2 less that of the surface before the step. It's the path's largest rise from a minimum to a later saddle.", "eV": {"r²SCAN+rVV10": 0.67, "rev-vdW-DF2": 0.65, "RPBE": 0.79}, "agreement": "The slab's 2 methods with dispersion span 0.02 eV, or 3% of r²SCAN+rVV10's value.", "zero_point_term_to_add_eV": {"r²SCAN+rVV10": -0.04}}, {"quantity": "reverse barrier", "definition": "The energy of saddle 2 less that of the path's end. It's the largest such rise on the way back from the path's end, from a minimum that has the new bond, and before any clearly lower one that lacks it.", "eV": {"r²SCAN+rVV10": 0.33, "rev-vdW-DF2": 0.28, "RPBE": 0.34}, "agreement": "The slab's 2 methods with dispersion span 0.05 eV, or 15% of r²SCAN+rVV10's value.", "zero_point_term_to_add_eV": {"r²SCAN+rVV10": -0.02}}, {"quantity": "largest rise", "definition": "Each method's own largest rise from one state to a later one, between the reactants and the products, among the states that it calculated. In r²SCAN+rVV10 it's from the surface before the step to the products apart.", "eV": {"r²SCAN+rVV10": 5.51, "rev-vdW-DF2": 5.02, "RPBE": 3.75}, "agreement": "The slab's 2 methods with dispersion span 0.49 eV, or 9% of r²SCAN+rVV10's value.", "zero_point_term_to_add_eV": {"r²SCAN+rVV10": -0.04}}, {"quantity": "reaction energy", "definition": "The energy of the products apart less that of the surface before the step. It's negative where the step releases energy. The surface after is the lowest of 4 relaxed forms.", "eV": {"r²SCAN+rVV10": 5.51, "rev-vdW-DF2": 5.02, "RPBE": 3.75}, "agreement": "The slab's 2 methods with dispersion agree on the sign, and span 0.49 eV, or 9% of r²SCAN+rVV10's value. RPBE, without dispersion, has the same sign as r²SCAN+rVV10.", "zero_point_term_to_add_eV": {"r²SCAN+rVV10": -0.04}}, {"quantity": "reaction energy before anything leaves", "definition": "The energy of the path's end less that of the surface before the step. The path's end may not be the adsorbed product's lowest form.", "eV": {"r²SCAN+rVV10": 0.33, "rev-vdW-DF2": 0.37, "RPBE": 0.45}, "agreement": "The slab's 2 methods with dispersion agree on the sign, and span 0.04 eV, or 12% of r²SCAN+rVV10's value. RPBE, without dispersion, has the same sign as r²SCAN+rVV10.", "zero_point_term_to_add_eV": {"r²SCAN+rVV10": -0.02}}, {"quantity": "desorption energy of what leaves", "definition": "The energy of the products apart less that of the path's end. It includes the surface's relaxation afterwards, and no barrier to it was searched for. The path's end may not be the adsorbed product's lowest form.", "eV": {"r²SCAN+rVV10": 5.17, "rev-vdW-DF2": 4.65, "RPBE": 3.3}, "agreement": "The slab's 2 methods with dispersion agree on the sign, and span 0.52 eV, or 10% of r²SCAN+rVV10's value. RPBE, without dispersion, has the same sign as r²SCAN+rVV10.", "zero_point_term_to_add_eV": {"r²SCAN+rVV10": -0.02}}, {"quantity": "reaction energy to the lowest adsorbed product found", "definition": "The energy of the lowest adsorbed product found, less that of the surface before the step. It came from a later check, which compared the minima that DFT had already met with any new ones that a learned potential proposed and DFT relaxed. No path to it is given. In it the adatom is on 4 terrace atoms, and has O at 1.86 Å (on 1 terrace atom) and O at 1.90 Å (on 1 terrace atom).", "eV": {"r²SCAN+rVV10": -0.2, "rev-vdW-DF2": -0.17, "RPBE": -0.28}, "agreement": "The slab's 2 methods with dispersion agree on the sign, and span 0.03 eV, or 15% of r²SCAN+rVV10's value. RPBE, without dispersion, has the same sign as r²SCAN+rVV10."}, {"quantity": "desorption energy from the lowest adsorbed product found", "definition": "The energy of the products apart less that of this adsorbed product. No barrier to it was searched for.", "eV": {"r²SCAN+rVV10": 5.7, "rev-vdW-DF2": 5.19, "RPBE": 4.03}, "agreement": "The slab's 2 methods with dispersion agree on the sign, and span 0.51 eV, or 9% of r²SCAN+rVV10's value. RPBE, without dispersion, has the same sign as r²SCAN+rVV10."}], "rate_constants": {"about": "log₁₀ of rates in s⁻¹ over one saddle at one site, by harmonic transition-state theory. Each takes its method's energies, and r²SCAN+rVV10's quantum vibrations of the atoms that the zero-point terms cover, with those under 50 cm⁻¹ raised to that. The spread is that of the methods with dispersion. It isn't the whole error, since tunnelling, other paths, anharmonic motion and the other atoms' entropy are left out. None is given where a barrier is too low for the theory, or from a molecule that the method binds by under 3kT. They haven't been checked against measurements, and aren't rates of growth or etching.", "tables": [{"of": "From the surface before the step over saddle 2. The products lie above this saddle, so the whole step can be far slower.", "rates": [{"celsius": 25, "log10_per_second": {"r²SCAN+rVV10": 2.1, "rev-vdW-DF2": 2.3, "RPBE": 0.0}, "spread_in_decades": 0.2}, {"celsius": 250, "log10_per_second": {"r²SCAN+rVV10": 6.8, "rev-vdW-DF2": 6.9, "RPBE": 5.6}, "spread_in_decades": 0.1}, {"celsius": 600, "log10_per_second": {"r²SCAN+rVV10": 9.4, "rev-vdW-DF2": 9.4, "RPBE": 8.6}, "spread_in_decades": 0.0}]}, {"of": "Backwards from the path's end over saddle 2.", "rates": [{"celsius": 25, "log10_per_second": {"r²SCAN+rVV10": 7.3, "rev-vdW-DF2": 8.2, "RPBE": 7.3}, "spread_in_decades": 0.9}, {"celsius": 250, "log10_per_second": {"r²SCAN+rVV10": 9.7, "rev-vdW-DF2": 10.2, "RPBE": 9.7}, "spread_in_decades": 0.5}, {"celsius": 600, "log10_per_second": {"r²SCAN+rVV10": 11.0, "rev-vdW-DF2": 11.3, "RPBE": 11.0}, "spread_in_decades": 0.3}]}]}, "notes": ["In the surface after the step the other adsorbed O atoms are in the lowest arrangement that was relaxed for this record, so the energies to the gas include their rearranging."], "states": {"about": "All of these are r²SCAN+rVV10's, unless a key names another method. An atom's number is its place in the cell, and a bonded neighbour is any atom within about 1.3 times the sum of the covalent radii, which at a saddle can be a mere contact. Energies count from the surface before the step, with any arriving gas far away. An imaginary wavenumber is from DFT's curvature along a direction that the optimiser's model gave, so its size is a lower limit. Atoms' moments are Hirshfeld's. Where a molecule has no bound empty level, its LUMO is a state of its box. A d band's centre is taken from 10 eV below the Fermi level to 5 eV above. The dipole is the whole cell's, and is positive where its positive end is on top.", "in_order": [{"state": "the surface before the step", "is": "a minimum", "energy_eV": 0.0, "lengths_Å": {"W65–O67": 3.6, "W50–O67": 2.06, "W51–O67": 1.99, "W55–O67": 2.12}, "bonded_neighbours_Å": {"W50": "O67 2.06, O69 2.06, 11 W at 2.73 to 3.27", "W51": "O67 1.99, O68 2.06, 10 W at 2.64 to 3.18", "W55": "O73 2.09, O67 2.12, 10 W at 2.63 to 3.26", "W65": "O66 1.80, W49 2.55, W54 2.55, W53 2.77, W50 3.06", "O67": "W51 1.99, W50 2.06, W55 2.12"}, "bader_charges_e": {"W50": 0.78, "W51": 0.76, "W55": 0.66, "W65": 0.51, "O67": -1.14}, "work_function_eV": 4.91, "d_band_centres_from_the_fermi_level_eV": {"W50": -0.65, "W51": -0.6, "W55": -0.49, "W65": -0.36}, "dipole_e_Å": 0.11}, {"state": "the path's start", "is": "a minimum", "energy_eV": 0.0, "lengths_Å": {"W65–O67": 3.6, "W50–O67": 2.06, "W51–O67": 1.99, "W55–O67": 2.12}}, {"state": "saddle 1", "is": "a saddle", "energy_eV": 0.63, "lengths_Å": {"W65–O67": 3.21, "W50–O67": 2.09, "W51–O67": 2.0, "W55–O67": 2.12}, "angles_deg": {"W50–O67–W65": 59, "W51–O67–W65": 143, "W55–O67–W65": 96}, "imaginary_wavenumber_per_cm": 265, "bonded_neighbours_Å": {"W50": "O69 2.04, O67 2.09, 11 W at 2.70 to 3.28", "W51": "O67 2.00, O68 2.06, 10 W at 2.65 to 3.20", "W55": "O73 2.09, O67 2.12, 10 W at 2.65 to 3.26", "W65": "O66 1.87, W54 2.44, W49 2.59, W50 2.80, W53 2.95", "O67": "W51 2.00, W50 2.09, W55 2.12"}, "bader_charges_e": {"W50": 0.8, "W51": 0.76, "W55": 0.67, "W65": 0.47, "O67": -1.15}, "moments_muB": {"cell": 0.51, "W50": 0.06, "W51": 0.0, "W55": 0.0, "W65": 0.31, "O67": 0.01}, "work_function_eV": 4.9, "dipole_e_Å": 0.11}, {"state": "intermediate 1", "is": "a minimum", "energy_eV": 0.15, "lengths_Å": {"W65–O67": 3.19, "W50–O67": 2.08, "W51–O67": 2.0, "W55–O67": 2.12}, "bonded_neighbours_Å": {"W50": "O69 2.04, O67 2.08, 11 W at 2.66 to 3.33", "W51": "O67 2.00, O68 2.08, 10 W at 2.65 to 3.20", "W55": "O73 2.10, O67 2.12, 10 W at 2.64 to 3.26", "W65": "O66 1.96, W54 2.43, W49 2.58, W50 2.66, W53 3.02", "O67": "W51 2.00, W50 2.08, W55 2.12"}, "bader_charges_e": {"W50": 0.89, "W51": 0.73, "W55": 0.66, "W65": 0.4, "O67": -1.15}, "work_function_eV": 4.77, "dipole_e_Å": 0.2, "other_bonds_since_the_reactants": "W49–O66 formed"}, {"state": "saddle 2", "is": "a saddle", "energy_eV": 0.67, "lengths_Å": {"W65–O67": 2.36, "W50–O67": 2.15, "W51–O67": 2.11, "W55–O67": 2.2}, "angles_deg": {"W50–O67–W65": 67, "W51–O67–W65": 146, "W55–O67–W65": 98}, "imaginary_wavenumber_per_cm": 129, "bonded_neighbours_Å": {"W50": "O69 2.05, O67 2.15, 11 W at 2.50 to 3.27", "W51": "O68 2.05, O67 2.11, 10 W at 2.65 to 3.24", "W55": "O73 2.07, O67 2.20, 11 W at 2.64 to 3.44", "W65": "O66 1.87, O67 2.36, W54 2.37, W50 2.50, W49 2.93, W53 3.43, W55 3.44", "O67": "W51 2.11, W50 2.15, W55 2.20, W65 2.36"}, "bader_charges_e": {"W50": 0.71, "W51": 0.7, "W55": 0.66, "W65": 0.77, "O67": -1.19}, "work_function_eV": 4.88, "dipole_e_Å": 0.13, "other_bonds_since_the_reactants": "W49–O66 formed, and W53–W65 and W53–O66 parted"}, {"state": "the path's end", "is": "a minimum", "energy_eV": 0.33, "lengths_Å": {"W65–O67": 2.1, "W50–O67": 2.21, "W51–O67": 2.18, "W55–O67": 2.27}, "bonded_neighbours_Å": {"W50": "O69 2.07, O67 2.21, 11 W at 2.48 to 3.26", "W51": "O68 2.04, O67 2.18, 10 W at 2.64 to 3.22", "W55": "O73 2.07, O67 2.27, 11 W at 2.62 to 3.38", "W65": "O66 1.85, O67 2.10, W54 2.44, W50 2.48, W49 2.94, W55 3.38", "O67": "W65 2.10, W51 2.18, W50 2.21, W55 2.27"}, "bader_charges_e": {"W50": 0.61, "W51": 0.67, "W55": 0.61, "W65": 0.94, "O67": -1.19}, "work_function_eV": 4.98, "dipole_e_Å": 0.07, "other_bonds_since_the_reactants": "W49–O66 and W55–W65 formed, and W53–W65 and W53–O66 parted"}, {"state": "the surface after the step", "is": "a minimum", "bonded_neighbours_Å": {"W50": "O72 2.04, 10 W at 2.63 to 3.20", "W51": "O74 2.04, 10 W at 2.63 to 3.20", "W55": "O73 2.04, O71 2.07, 10 W at 2.63 to 3.19"}, "bader_charges_e": {"W50": 0.38, "W51": 0.38, "W55": 0.65}, "work_function_eV": 5.13, "dipole_e_Å": 0.0}, {"state": "the leaving gas", "is": "a molecule of WO₂", "lengths_Å": {"W65–O67": 1.69}, "bonded_neighbours_Å": {"W65": "O66 1.69, O67 1.69", "O67": "W65 1.69"}, "bader_charges_e": {"W65": 1.69, "O67": -0.84}, "homo_lumo_gap_eV": {"r²SCAN+rVV10": 2.2}}]}, "structures": {"about": "Positions in Å of the reacting groups and the atoms that hold them, with the vacuum along +z. The minima and saddles are r²SCAN+rVV10's. The slab is periodic in its plane, so two bonded atoms may be printed a cell apart.", "the path's start": "W49 3.73 5.09 12.63; W50 2.82 7.69 12.80; W51 1.87 10.25 12.68; W53 6.48 5.10 12.71; W54 5.57 7.69 12.64; W55 4.70 10.22 12.74; W65 4.83 6.26 14.62; O66 6.30 5.22 14.75; O67 3.16 9.38 13.92", "saddle 1": "W49 3.72 5.12 12.69; W50 2.79 7.66 12.82; W51 1.88 10.23 12.69; W53 6.48 5.10 12.74; W54 5.61 7.73 12.57; W55 4.70 10.22 12.74; W65 4.72 6.61 14.55; O66 5.71 5.02 14.58; O67 3.18 9.37 13.95", "saddle 2": "W49 3.75 5.09 12.73; W50 2.75 7.62 12.74; W51 1.91 10.19 12.73; W53 6.43 5.13 12.69; W54 5.65 7.79 12.50; W55 4.72 10.24 12.76; W65 4.49 7.29 14.51; O66 4.78 5.44 14.55; O67 3.25 9.25 14.06", "the path's end": "W49 3.77 5.13 12.85; W50 2.72 7.68 12.66; W51 1.90 10.21 12.73; W53 6.47 5.16 12.59; W54 5.60 7.73 12.58; W55 4.73 10.24 12.76; W65 4.25 7.44 14.60; O66 3.88 5.65 14.81; O67 3.24 9.23 14.15"}, "notes_on_the_results": {"doubts": ["The single point of saddle 1 has a force of 0.18 eV/Å, where the run that made its structure had 0.02. That run had no spin, and the single point has moments."]}, "run_times": ["search for an adatom's site with the learned potential PET-MAD and D3(BJ), 2 runs (75 atoms): 462 to 466 s each on 16 vCPUs (AMD EPYC).", "r²SCAN+rVV10 relaxation, with the learned potential PET-MAD choosing the steps, 17 runs (72 to 75 atoms): 122 to 342 s each on 16 vCPUs (AMD EPYC, AMD EPYC 9755, Intel Xeon).", "r²SCAN+rVV10 single point, with a search for lower electronic states, 21 runs (72 to 75 atoms): 476 to 2,183 s each on 16 vCPUs (AMD EPYC, AMD EPYC 9755, Intel Xeon).", "r²SCAN+rVV10 relaxations of a molecule in the DFT code, from several shapes and spins (3 atoms): 772 s on 8 vCPUs (AMD EPYC).", "starts for a second search with the learned potential PET-MAD and D3(BJ), 2 runs (75 atoms): 164 to 239 s each on 8 vCPUs (AMD EPYC, Intel Xeon).", "searches for saddles and their ends with a learned potential, and not DFT, 7 runs (75 atoms): 9 to 142 s each on one shared H100.", "single points on a second search's paths with the learned potential PET-MAD and D3(BJ), 2 runs (75 atoms): 51 to 64 s each on 4 vCPUs (AMD EPYC, Intel Xeon).", "search for the step's paths with the learned potential PET-MAD and D3(BJ), 2 runs (75 atoms): 1,957 s each on 16 vCPUs (AMD EPYC).", "r²SCAN+rVV10 search for saddles and their ends in the DFT code, with the learned potential PET-MAD choosing the steps, 2 runs (75 atoms): 3,205 to 7,952 s each on 16 vCPUs (AMD EPYC 9755, Intel Xeon Platinum 8488C).", "relaxations with the learned potential PET-MAD and D3(BJ) (72 atoms): 359 s on 8 vCPUs (AMD EPYC).", "r²SCAN+rVV10 relaxation of a molecule in the DFT code, with the learned potential PET-MAD choosing the steps, 2 runs (3 atoms): 79 to 140 s each on 8 vCPUs (Intel Xeon).", "r²SCAN+rVV10 single point of a molecule in the DFT code, with a search for lower electronic states, 2 runs (3 atoms): 73 to 111 s each on 8 vCPUs (AMD EPYC, Intel Xeon).", "rev-vdW-DF2 single point of a molecule in the DFT code, with a search for lower electronic states (3 atoms): 152 s on 8 vCPUs (AMD EPYC).", "RPBE single point of a molecule in the DFT code, with a search for lower electronic states (3 atoms): 67 s on 8 vCPUs (AMD EPYC).", "rev-vdW-DF2 single point, with a search for lower electronic states, 3 runs (75 atoms): 674 to 916 s each on 16 vCPUs (AMD EPYC 9755).", "RPBE single point, with a search for lower electronic states, 3 runs (75 atoms): 612 to 752 s each on 16 vCPUs (AMD EPYC 9755, Intel Xeon 6975P-C).", "rev-vdW-DF2 single points on 3 structures in the DFT code, with a search for lower electronic states (75 atoms): 1,946 s on 16 vCPUs (AMD EPYC 9755).", "RPBE single points on 3 structures in the DFT code, with a search for lower electronic states (75 atoms): 1,766 s on 16 vCPUs (AMD EPYC 9755).", "r²SCAN+rVV10 force constants by finite differences in the DFT code, 9 runs (72 to 75 atoms): 1,391 to 2,991 s each on 16 vCPUs (AMD EPYC, AMD EPYC 9755).", "r²SCAN+rVV10 force constants by finite differences in the DFT code (3 atoms): 63 s on 8 vCPUs (Intel Xeon).", "relaxations with a learned potential, and not DFT (75 atoms): 1 s on one shared H100.", "r²SCAN+rVV10 rough relaxation of a proposed saddle across its mode in the DFT code, with the learned potential PET-MAD choosing the steps, 4 runs (75 atoms): 159 to 227 s each on 16 vCPUs (AMD EPYC 9755).", "r²SCAN+rVV10 rough relaxation of a proposed minimum in the DFT code, with the learned potential PET-MAD choosing the steps (75 atoms): 185 s on 16 vCPUs (AMD EPYC 9755).", "rev-vdW-DF2 single points on 4 structures in the DFT code, with a search for lower electronic states (75 atoms): 1,384 s on 32 vCPUs (AMD EPYC 9755).", "RPBE single points on 4 structures in the DFT code, with a search for lower electronic states (75 atoms): 1,261 s on 32 vCPUs (AMD EPYC 9755)."]}